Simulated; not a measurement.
{"formula": "La2BiCuSe5", "space_group": "Cmc2_1", "property": "orbital make-up of the electronic states", "method": {"name": "r²SCAN+rVV10, with Löwdin's projections of the states", "program": "our DFT code", "known_error": "In our tests on 61 crystals, our DFT code and VASP agreed within 0.05 eV on a centre and 1 point on a share nine times in ten, but another choice of orbitals often changes a share by 10 to 60% of itself, and typically moves a centre by 0.1 eV, or by 0.3 for an early metal's d and 0.7 for a metal's p."}, "notes": ["Our DFT code projects the states on free atoms' orbitals, made orthogonal by Löwdin's method, and our own script averages over energy, so counts and shares are approximate.", "A shell's centre is the mean energy of the middle 80% of its filled states, over all its element's atoms, and its marks are the means around their 10% and 90% points. Its count includes its share of the bonds, so a formally empty shell has one too.", "Energies are from the valence-band top, and states are counted down to −12 eV, or −17 for La 5d, Bi 6s, Bi 6p and Se 4p. A shell may have gaps between its marks, so its centre is a mean and needn't be a level. Weight in a distant band can pull a mark far out, and the centre too.", "The shares of the highest filled and the lowest empty state are means over any states that are degenerate with them. Those within 0.3 eV can differ, since a flatter band nearby can outweigh that state.", "The rest of the states lies in shells that aren't named, such as most elements' outer s, or in no orbital, as between the atoms. Most metals' empty p shells aren't projected on, so their neighbours' counts and shares take in part of that weight.", "The d shell of La is wide enough to take in part of the neighbours' states, so its weight in the filled states can be too high.", "The f shell of La is empty in the free atom, so its count is mixed in from other states, and its weight in the filled states depends much on the projection.", "r²SCAN puts the empty f levels of La too low, so their share of the lowest empty states can be too high.", "These states are calculated without spin–orbit coupling, which would split Bi 6p and Se 4p, and could mix or swap the make-up of the band edges.", "The remaining notes are on the crystal's structure and ground state.", "The ground state's band edges weren't searched for again with spin–orbit coupling, so its gap with that may be too wide. The ground state's two gaps alone don't show whether spin–orbit coupling has inverted the bands.", "r²SCAN+rVV10 puts Cu's and Ag's filled d levels too high, so such a compound's gap is typically 0.6 to 1.1 eV too narrow, and can close.", "With spin–orbit coupling a gap in r²SCAN+rVV10 is usually too narrow, unless the bands are inverted, so it needn't be nearer the real one than the gap without."], "values": {"filled_shells": {"La 5d": {"electrons_per_atom": 1.8, "centre_eV": null, "lower_mark_eV": null, "upper_mark_eV": -1.3}, "La 4f": {"electrons_per_atom": 0.2, "centre_eV": -1.98, "lower_mark_eV": -3.8, "upper_mark_eV": -0.5}, "Bi 6s": {"electrons_per_atom": 1.9, "centre_eV": -10.8, "lower_mark_eV": -14.1, "upper_mark_eV": -3.7}, "Bi 6p": {"electrons_per_atom": 2.3, "centre_eV": null, "lower_mark_eV": null, "upper_mark_eV": -1.9}, "Cu 3d": {"electrons_per_atom": 9.7, "centre_eV": -1.95, "lower_mark_eV": -3.5, "upper_mark_eV": -0.7}, "Se 4p": {"electrons_per_atom": 4.6, "centre_eV": -3.0, "lower_mark_eV": -4.9, "upper_mark_eV": -1.0}}, "shares_within_0.3_eV_of_the_valence_band_top_percent": {"Se 4p": 55, "Cu 3d": 31, "La 5d": 6, "La 4f": 3, "Bi 6s": 1, "Bi 6p": 1, "the rest": 4}, "shares_within_0.3_eV_of_the_conduction_band_bottom_percent": {"La 5d": 51, "Bi 6p": 15, "Se 4p": 15, "La 4f": 9, "Cu 3d": 2, "the rest": 9}, "shares_of_the_highest_filled_state_percent": {"Se 4p": 57, "Cu 3d": 37, "La 4f": 3, "La 5d": 1, "the rest": 2}, "shares_of_the_lowest_empty_state_percent": {"La 5d": 40, "Bi 6p": 28, "Se 4p": 14, "La 4f": 4, "Cu 3d": 2, "the rest": 13}}, "structure": {"cell": {"a": 4.146, "b": 17.677, "c": 12.364}, "sites": [["La", "4a", 0, 0.1154, 0], ["La", "4a", 0, 0.1157, 0.3782], ["Bi", "4a", 0, 0.1867, 0.6845], ["Cu", "4a", 0, 0.4971, 0.7002], ["Se", "4a", 0, 0.0353, 0.6198], ["Se", "4a", 0, 0.2943, 0.0215], ["Se", "4a", 0, 0.297, 0.3534], ["Se", "4a", 0, 0.3553, 0.6859], ["Se", "4a", 0, 0.4926, 0.3939]], "relaxed_in": "r²SCAN+rVV10", "starting_structure": "a calculated one from the Alexandria database"}, "ground_state": {"method": "r²SCAN+rVV10", "program": "our DFT code", "energy_above_hull_meV_per_atom": 13, "magnetic_order": "none"}, "notes_on_the_results": {"notes": ["Part of La 5d lies far down, among the s bands, which pull its lower mark down to −11.6 eV, and can pull its centre too, which comes out at −3.80 eV, so neither is given as a value.", "Part of Bi 6p lies far down, among the s bands, which pull its lower mark down to −11.1 eV, and can pull its centre too, which comes out at −4.65 eV, so neither is given as a value."]}, "run_times": {"this_property": ["Our DFT code, r²SCAN+rVV10 single point with density of states (18 atoms, 147 k-points, 980-point k-mesh for the density of states): 3.2 min on 16 vCPUs (AMD EPYC)."]}}